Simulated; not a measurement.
{"formula": "MoPd4Pt5", "space_group": "P4/mmm", "property": "relaxed structure and formation energy", "method": {"name": "r²SCAN", "program": "dft", "known_error": "On alloys and other crystals with few anions or none in our tests, it missed measured formation enthalpies by 0.05 eV per atom and volumes by 1.5% on average. Its competing phases and elements may have used any of our builds. Put on one zero, their energies agreed within 0.13 meV per atom in nine of ten, but about one magnetic run in fifty ended in another state."}, "notes": ["A learned potential took the relaxation's first steps, and DFT finished it. No distortion of lower symmetry was looked for, except any that an order of spins or orbitals brings, so the crystal may be unstable against one.", "The values with spin–orbit coupling rest on a further run, with no atom moved. All the others leave it out.", "The hull is built from a list of measured and predicted phases of these elements, in the same method. Most of those were relaxed by a learned potential and then loosely by DFT, which in a few left the potential's cell as it was.", "In our tests the cohesive energies of 22 transition metals missed by 0.4 eV per atom on average, and a compound carries its elements' errors in proportion.", "The states at the Fermi level are averaged over about 0.1 eV.", "A label such as Pd1 counts that element's sites, in the structure's order.", "The formation energy is relative to bcc Mo, fcc Pd (ferromagnetic in r²SCAN, unlike the real metal; the moments lower that metal by about 10 meV per Pd atom) and fcc Pt.", "Our list of phases has no other structure of this formula, so none was compared."], "values": {"formation_energy_eV_per_atom": -0.132, "energy_above_hull_meV_per_atom": 25, "cohesive_energy_eV_per_atom": 5.18, "band_gap_eV": 0.0, "states_at_fermi_level_per_eV_per_atom": 1.34, "unenhanced_sommerfeld_coefficient_mJ_per_K2_per_mol_of_atoms": 3.17, "density_g_per_cm3": 16.48, "volume_Å3_per_atom": 15.08, "magnetic_order": "none", "formation_energy_with_spin_orbit_eV_per_atom": -0.135, "band_gap_with_spin_orbit_eV": 0.0, "states_at_fermi_level_with_spin_orbit_per_eV_per_atom": 1.25, "dimensions_of_bonding": 3, "is_polar": false, "nearest_neighbours_Å": {"Mo–Pt": 2.73, "Pd–Pd": 2.76, "Pt–Pt": 2.76}, "neighbours": {"Mo": "8 Pt at 2.73 Å and 4 Mo at 2.76 Å [cuboctahedron]", "Pd1": "4 Pd at 2.76 Å and 8 Pt (4 at 2.79 and 4 at 2.84 Å) [cuboctahedron]", "Pd2": "4 Pd at 2.76 Å and 8 Pt at 2.77 Å [cuboctahedron]", "Pt1": "4 Pt at 2.76 Å and 8 Pd at 2.77 Å [cuboctahedron]", "Pt2": "4 Mo at 2.73 Å, 4 Pt at 2.76 Å and 4 Pd at 2.84 Å [cuboctahedron]", "Pt3": "4 Pt at 2.76 Å and 8 Pd (4 at 2.77 and 4 at 2.79 Å) [cuboctahedron]"}, "shortest_distances_of_other_pairs_Å": {"Mo–Pd": 3.97}, "lowest_mixture_of_other_formulas": [{"formula": "MoPd3Pt3", "space_group": "P6_3/m", "share_of_atoms": 0.556, "formation_energy_eV_per_atom": -0.201, "structure_is_from": "OQMD"}, {"formula": "Pd5Pt3", "space_group": "R-3m", "share_of_atoms": 0.259, "formation_energy_eV_per_atom": -0.035, "structure_is_from": "Alexandria"}, {"formula": "MoPt8", "space_group": "I4/mmm", "share_of_atoms": 0.185, "formation_energy_eV_per_atom": -0.194, "structure_is_from": "Alexandria"}], "energy_above_that_mixture_meV_per_atom": 25}, "structure": {"cell": {"a": 2.76, "c": 19.794}, "sites": [["Mo", "1a", 0, 0, 0], ["Pd", "2g", 0, 0, 0.2007], ["Pd", "2g", 0, 0, 0.4009], ["Pt", "1d", 0.5, 0.5, 0.5], ["Pt", "2h", 0.5, 0.5, 0.0964], ["Pt", "2h", 0.5, 0.5, 0.3014]], "relaxed_in": "r²SCAN", "before_relaxation": {"source": "a calculated one from the Alexandria database", "space_group": "P4/mmm", "cell": {"a": 2.783, "c": 19.955}, "sites": [["Mo", "1a", 0, 0, 0], ["Pd", "2g", 0, 0, 0.2002], ["Pd", "2g", 0, 0, 0.4005], ["Pt", "1d", 0.5, 0.5, 0.5], ["Pt", "2h", 0.5, 0.5, 0.0964], ["Pt", "2h", 0.5, 0.5, 0.301]]}}, "notes_on_the_results": {"notes": ["No lower state came from starting with parallel or opposed spins. The first, coarse run had moments, which died in the relaxation."]}, "run_times": {"relaxation_and_ground_state": ["The learned potential PET-MAD, first guess at the structure, which DFT may not use (10 atoms): 20 s on 4 vCPUs (AMD EPYC).", "r²SCAN single point, 17 runs (10 atoms): from 11 s (324 k-points, light settings) to 41 s (242 k-points, spin-polarised, light settings) on 4 vCPUs (AMD EPYC), summing to 6.6 min.", "r²SCAN single point, 6 runs (20 atoms, spin-polarised, light settings): from 11 s (121 k-points) to 28 s (162 k-points) on 16 vCPUs (AMD EPYC), summing to 1.9 min.", "r²SCAN relaxation, 2 runs (10 atoms, 242 k-points, spin-polarised, 5 steps): 19 to 20 s each on 16 vCPUs (AMD EPYC).", "r²SCAN single point with band energies (10 atoms, 288 k-points, bands at 167 k-points): 14 s on 16 vCPUs (AMD EPYC).", "r²SCAN single point with density of states (10 atoms, 162 k-points, 1,296-point k-mesh for the density of states): 28 s on 4 vCPUs (AMD EPYC).", "r²SCAN+SOC single point with density of states (10 atoms, 162 k-points, 1,296-point k-mesh for the density of states): 35 s on 16 vCPUs (AMD EPYC).", "Together these used 83 vCPU-minutes."]}}